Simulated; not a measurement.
{"formula": "CsI", "space_group": "Pm-3m", "property": "an insulator's quasiparticle gap, with spin–orbit coupling", "method": {"name": "G₀W₀ with spin–orbit coupling, starting from the crystal as relaxed in r²SCAN+rVV10", "program": "dft", "run_in": "G₀W₀ with spin–orbit coupling", "as_run": ["G₀W₀ from r²SCAN, by the DFT code, on the structure that r²SCAN+rVV10 relaxed in the DFT code, with the screening's full dependence on frequency and without phonons. Each band edge is then moved as spin–orbit coupling moves it in r²SCAN."], "by_quantity": ["band gap, least direct gap: G₀W₀ from r²SCAN, plus r²SCAN's shift by spin–orbit coupling"], "in_general": "One step of many-body perturbation theory corrects the band edges, usually r²SCAN's. With elements beyond Ni, each then moves as spin–orbit coupling moves it in r²SCAN. Excitons and phonons are left out. On 23 heavy-atom crystals it missed measured gaps by 0.2 eV on average and 0.9 at worst, mostly too wide. Beyond those, CsF's was 0.8 too narrow. Copper's filled d levels make gaps about 1 eV too narrow, probably partly because our basis is incomplete. The DFT code calculates the quasiparticle levels, and r²SCAN's with and without the coupling. Our own scripts extrapolate the first in plane waves and k-points, interpolate them onto the crystal's denser bands, and add the coupling's effect.", "caveats": ["No parameter was fitted to measurement, but r²SCAN is G₀W₀'s usual start here because it came nearest to measured gaps in tests, which may have included this crystal."]}, "notes": ["G₀W₀ from r²SCAN, by the DFT code, on the structure that r²SCAN+rVV10 relaxed in the DFT code, with the screening's full dependence on frequency and without phonons. Each band edge is then moved as spin–orbit coupling moves it in r²SCAN."], "structure": {"cell": {"a": 4.537}, "sites": [["Cs", "1a", 0, 0, 0], ["I", "1b", 0.5, 0.5, 0.5]], "relaxed_in": "r²SCAN+rVV10", "starting_structure": "a measured one from the Crystallography Open Database"}, "values": {"band_gap_by_G₀W₀_plus_r²SCAN's_shift_by_spin–orbit_coupling_in_eV": 6.09, "least_direct_gap_by_G₀W₀_plus_r²SCAN's_shift_by_spin–orbit_coupling_in_eV": 6.09, "excess_of_the_least_direct_gap_over_the_band_gap_by_G₀W₀_plus_r²SCAN's_shift_by_spin–orbit_coupling_in_eV": 0}, "notes_on_the_results": {"notes": ["Band gap in G₀W₀, with spin–orbit coupling: 6.09 eV, direct, at Γ. Without the coupling the band gap is 6.33 eV, and indirect. The steps and the error that follow are of that gap.", "In r²SCAN without rVV10, G₀W₀'s two edge states lie 4.69 eV apart. That is 0.10 eV more than r²SCAN's gap, so they aren't both r²SCAN's own band edges. With bare exact exchange in place of r²SCAN's exchange and correlation they would lie 11.0 eV apart, so screening takes back 4.6 eV. The quasiparticles' weights Z are 0.81 at the top and 0.85 at the bottom.", "Convergence: 64 k-points, with the screening and the empty bands cut off at 100 eV, give an unconverged 6.18 eV. Extrapolating the mesh, from 32 and 64 points, changes that by +0.02 eV. Extrapolating the basis, by runs with harder PAW files and cutoffs of up to 400 eV on a coarser mesh, and by a remainder that is fitted to higher cutoffs in small cells, changes it by +0.13 eV. The numerical error is about ±0.06 eV, mostly from the basis."], "on_the_method": {"caveats": ["The numerical error is about ±0.06 eV, mostly from the basis."], "uncertainty_of_the_calculation": {"band gap": "0.06 eV"}}}, "run_times": {"this_calculation": ["G₀W₀@r²SCAN quasiparticle energies with their ground state, 6 runs (2 atoms): from 4 s (4 k-points, 225 bands, 100 eV screening cutoff) to 3.6 min (4 k-points, 1,709 bands, 400 eV screening cutoff) on 4 vCPUs (Intel Xeon), summing to 4.8 min.", "r²SCAN+rVV10 single point with band energies (2 atoms, 5×5×5 k-mesh, bands at 6 k-points): 2 s on 4 vCPUs (Intel Xeon).", "r²SCAN single point, 2 runs (2 atoms): 2 s (5×5×5 k-mesh) and 2 s (500 k-points) on 4 vCPUs (Intel Xeon).", "r²SCAN single point with band energies, 2 runs (2 atoms, 5×5×5 k-mesh): 2 s (bands at 51 k-points) and 2 s (bands at 20 k-points) on 4 vCPUs (Intel Xeon).", "r²SCAN+SOC single point with band energies (2 atoms, 5×5×5 k-mesh, with a search for the band edges over many further k-points): 12 s on 4 vCPUs (Intel Xeon).", "Together these used 21 vCPU-minutes."]}}